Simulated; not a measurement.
{"material": "amorphous Dy₁O₁.₀₉N₀.₂₇ on GaN", "family": "amorphous insulators on GaN and silicon carbide", "design": {"channel": "GaN", "host": "Dy", "guest": null, "share": 0.2, "nitrogen": 0.2}, "what": "one periodic stack of amorphous Dy₁O₁.₀₉N₀.₂₇ and GaN(0001), with two interfaces", "formula": "Dy44Ga120H18N134O54", "method": "Quenched from the melt with the learned potential PET-MAD, and partly relaxed in r²SCAN (our DFT code) with the channel's inner planes held. The barriers use this stack's line-up, HSE06 edges for the channel, and dielectric-dependent PBE0 edges for the vibrating glass. The channel is two mirrored halves, whose backs are capped with hydrogen and face each other across a gap.", "check_against_measurements": {"summary": "Barriers for holes were compared with 18 photoemission values from three groups, mostly of simple oxides on GaN. A change of insulator within one group's values was 0.63 eV off, against 1.03 eV for predicting no change, but among the metal oxides alone it was hardly better than predicting no change. Barriers for electrons failed the same check (1.6 eV off, no better than no change), and oxynitrides, the interface's own dipole and the other properties are unchecked.", "properties": {"barrier for holes": {"bar": "missed, with an error in a change of 0.63 eV, where 0.5 was allowed and predicting no change gives 1.03", "least_change_taken_as_resolved": "0.65 eV"}}, "failed": {"barrier for electrons": "an error in a change of 1.63 eV, against a bar of 0.50 and 1.60 for predicting no change"}}, "known_limit": "Against 12 measured cases on GaN and SiC, ten of this method's conduction edges were within about 0.8 eV, as often high as low. MgO's was about 3 eV too low, and that of an oxide of Al and Ti 1.5 eV too high. So a change in the barrier for electrons between insulators was no better than predicting none. Where our DFT code holds a lanthanide's 4f shell in the core, it uses pslibrary's PAW files with an added f projector. That projector was set by agreement with VASP, so a repeat in VASP isn't wholly independent.", "caveats": ["The learned potential treated Dy as Y. DFT has Dy with its 4f shell in the core, so the edges leave out any 4f levels.", "By our own rule, a cell is partly crystallised if its cations' strongest Bragg peak is over half a perfect crystal's. Glassy ones have 0.15 to 0.4 of it, and some lie between.", "The hybrid's gaps of these glasses can miss those of real films by about 2 eV either way. Silica's is 9.9 eV against a measured 8.9 (Afanas'ev and Stesmans, 2000), and MgO's barriers on GaN are 2.3 eV for holes and 0.1 for electrons, against a measured 1.2 and 2.8 (Supardan and colleagues, 2019)."], "quench_ps": 13.8, "partly_crystallised": false, "strongest_bragg_peak_of_the_cations": 0.278, "barriers_ev": {"electrons": 1.46, "holes": -0.888}, "r2scan_gap_at_one_k_point_ev": 1.094, "largest_force_left_ev_angstrom": 0.085, "structure_from_learned_potential": {"lattice_angstrom": [[9.567, 5.524, 0.0], [-9.567, 5.524, 0.0], [0.0, 0.0, 48.384]], "sites_fractional": [["Ga", 0.9962, 0.4978, 0.584], ["Ga", 0.1711, 0.8265, 0.5786], ["Ga", 0.003, 0.9967, 0.5833], ["Ga", 0.1546, 0.3287, 0.5784], ["Ga", 0.3364, 0.6648, 0.5809], ["Ga", 0.3302, 0.1659, 0.5784], ["Ga", 0.4864, 0.4859, 0.5823], ["Ga", 0.6711, 0.8389, 0.5834], ["Ga", 0.5013, 0.0039, 0.5722], ["Ga", 0.6664, 0.3395, 0.58], ["Ga", 0.8315, 0.6664, 0.5722], ["Ga", 0.8255, 0.164, 0.5811], ["N", 0.1661, 0.6575, 0.5668], ["N", 0.3316, 0.9991, 0.565], ["N", 0.1612, 0.1622, 0.5666], ["N", 0.3289, 0.4957, 0.5668], ["N", 0.5043, 0.8356, 0.5674], ["N", 0.4977, 0.332, 0.566], ["N", 0.6593, 0.6634, 0.5694], ["N", 0.8367, 0.9979, 0.5682], ["N", 0.6642, 0.1737, 0.5652], ["N", 0.8348, 0.501, 0.5661], ["N", 0.0031, 0.832, 0.5667], ["N", 0.9886, 0.332, 0.5663], ["Ga", 0.1659, 0.6637, 0.5267], ["Ga", 0.332, 0.0003, 0.5248], ["Ga", 0.1651, 0.1659, 0.5264], ["Ga", 0.3325, 0.499, 0.5266], ["Ga", 0.5004, 0.8316, 0.5259], ["Ga", 0.5, 0.3336, 0.5262], ["Ga", 0.663, 0.666, 0.5264], ["Ga", 0.8345, 0.0001, 0.5275], ["Ga", 0.6687, 0.1695, 0.5251], ["Ga", 0.8346, 0.4981, 0.5256], ["Ga", 0.0023, 0.8358, 0.5256], ["Ga", 0.9982, 0.3338, 0.5266], ["N", 0.0, 0.5, 0.513], ["N", 0.1667, 0.8333, 0.513], ["N", 0.0, 0.0, 0.513], ["N", 0.1667, 0.3333, 0.513], ["N", 0.3333, 0.6667, 0.513], ["N", 0.3333, 0.1667, 0.513], ["N", 0.5, 0.5, 0.513], ["N", 0.6667, 0.8333, 0.513], ["N", 0.5, 0.0, 0.513], ["N", 0.6667, 0.3333, 0.513], ["N", 0.8333, 0.6667, 0.513], ["N", 0.8333, 0.1667, 0.513], ["Ga", 0.0, 0.5, 0.4725], ["Ga", 0.1667, 0.8333, 0.4725], ["Ga", 0.0, 0.0, 0.4725], ["Ga", 0.1667, 0.3333, 0.4725], ["Ga", 0.3333, 0.6667, 0.4725], ["Ga", 0.3333, 0.1667, 0.4725], ["Ga", 0.5, 0.5, 0.4725], ["Ga", 0.6667, 0.8333, 0.4725], ["Ga", 0.5, 0.0, 0.4725], ["Ga", 0.6667, 0.3333, 0.4725], ["Ga", 0.8333, 0.6667, 0.4725], ["Ga", 0.8333, 0.1667, 0.4725], ["N", 0.1667, 0.6667, 0.4593], ["N", 0.3333, 1.0, 0.4593], ["N", 0.1667, 0.1667, 0.4593], ["N", 0.3333, 0.5, 0.4593], ["N", 0.5, 0.8333, 0.4593], ["N", 0.5, 0.3333, 0.4593], ["N", 0.6667, 0.6667, 0.4593], ["N", 0.8333, 1.0, 0.4593], ["N", 0.6667, 0.1667, 0.4593], ["N", 0.8333, 0.5, 0.4593], ["N", 0.0, 0.8333, 0.4593], ["N", 1.0, 0.3333, 0.4593], ["Ga", 0.1667, 0.6667, 0.4189], ["Ga", 0.3333, 1.0, 0.4189], ["Ga", 0.1667, 0.1667, 0.4189], ["Ga", 0.3333, 0.5, 0.4189], ["Ga", 0.5, 0.8333, 0.4189], ["Ga", 0.5, 0.3333, 0.4189], ["Ga", 0.6667, 0.6667, 0.4189], ["Ga", 0.8333, 1.0, 0.4189], ["Ga", 0.6667, 0.1667, 0.4189], ["Ga", 0.8333, 0.5, 0.4189], ["Ga", 0.0, 0.8333, 0.4189], ["Ga", 1.0, 0.3333, 0.4189], ["N", 0.0, 0.5, 0.4056], ["N", 0.1667, 0.8333, 0.4056], ["N", 0.0, 0.0, 0.4056], ["N", 0.1667, 0.3333, 0.4056], ["N", 0.3333, 0.6667, 0.4056], ["N", 0.3333, 0.1667, 0.4056], ["N", 0.5, 0.5, 0.4056], ["N", 0.6667, 0.8333, 0.4056], ["N", 0.5, 0.0, 0.4056], ["N", 0.6667, 0.3333, 0.4056], ["N", 0.8333, 0.6667, 0.4056], ["N", 0.8333, 0.1667, 0.4056], ["Ga", 0.0, 0.5, 0.3652], ["Ga", 0.1667, 0.8333, 0.3652], ["Ga", 0.0, 0.0, 0.3652], ["Ga", 0.1667, 0.3333, 0.3652], ["Ga", 0.3333, 0.6667, 0.3652], ["Ga", 0.3333, 0.1667, 0.3652], ["Ga", 0.5, 0.5, 0.3652], ["Ga", 0.6667, 0.8333, 0.3652], ["Ga", 0.5, 0.0, 0.3652], ["Ga", 0.6667, 0.3333, 0.3652], ["Ga", 0.8333, 0.6667, 0.3652], ["Ga", 0.8333, 0.1667, 0.3652], ["N", 0.1667, 0.6667, 0.352], ["N", 0.3333, 1.0, 0.352], ["N", 0.1667, 0.1667, 0.352], ["N", 0.3333, 0.5, 0.352], ["N", 0.5, 0.8333, 0.352], ["N", 0.5, 0.3333, 0.352], ["N", 0.6667, 0.6667, 0.352], ["N", 0.8333, 1.0, 0.352], ["N", 0.6667, 0.1667, 0.352], ["N", 0.8333, 0.5, 0.352], ["N", 0.0, 0.8333, 0.352], ["N", 1.0, 0.3333, 0.352], ["H", 0.3333, 1.0, 0.3309], ["H", 0.1667, 0.1667, 0.3309], ["H", 0.3333, 0.5, 0.3309], ["H", 0.5, 0.8333, 0.3309], ["H", 0.6667, 0.6667, 0.3309], ["H", 0.6667, 0.1667, 0.3309], ["H", 0.8333, 0.5, 0.3309], ["H", 0.0, 0.8333, 0.3309], ["H", 1.0, 0.3333, 0.3309], ["Ga", 0.0017, 0.5019, 0.9986], ["Ga", 0.176, 0.8388, 0.9994], ["Ga", 0.0034, 0.009, 0.9985], ["Ga", 0.1659, 0.3308, 0.0061], ["Ga", 0.3369, 0.6691, 0.9999], ["Ga", 0.3414, 0.1776, 1.0], ["Ga", 0.5055, 0.5067, 0.9983], ["Ga", 0.6682, 0.856, 0.9994], ["Ga", 0.5184, 0.001, 0.001], ["Ga", 0.6684, 0.333, 0.9983], ["Ga", 0.8355, 0.6735, 0.0063], ["Ga", 0.8154, 0.1483, 0.9989], ["N", 0.1676, 0.6671, 0.0127], ["N", 0.3451, 0.0071, 0.0116], ["N", 0.1701, 0.167, 0.0145], ["N", 0.3342, 0.4997, 0.0126], ["N", 0.4958, 0.8285, 0.0156], ["N", 0.509, 0.3434, 0.0129], ["N", 0.6698, 0.6805, 0.0118], ["N", 0.8417, 0.0024, 0.0149], ["N", 0.6703, 0.1759, 0.0152], ["N", 0.8346, 0.5034, 0.012], ["N", 0.0068, 0.8403, 0.0119], ["N", 0.9929, 0.327, 0.0104], ["Ga", 0.1673, 0.6671, 0.0532], ["Ga", 0.3359, 0.0014, 0.0529], ["Ga", 0.1669, 0.1651, 0.0546], ["Ga", 0.3351, 0.5016, 0.054], ["Ga", 0.4996, 0.8329, 0.0548], ["Ga", 0.5017, 0.3346, 0.0532], ["Ga", 0.6653, 0.6689, 0.0536], ["Ga", 0.8344, 0.0001, 0.0542], ["Ga", 0.6669, 0.1679, 0.0545], ["Ga", 0.8327, 0.4982, 0.0538], ["Ga", 0.0028, 0.8364, 0.0538], ["Ga", 0.9969, 0.3317, 0.0534], ["N", 0.0, 0.5, 0.0669], ["N", 0.1667, 0.8333, 0.0669], ["N", 0.0, 0.0, 0.0669], ["N", 0.1667, 0.3333, 0.0669], ["N", 0.3333, 0.6667, 0.0669], ["N", 0.3333, 0.1667, 0.0669], ["N", 0.5, 0.5, 0.0669], ["N", 0.6667, 0.8333, 0.0669], ["N", 0.5, 0.0, 0.0669], ["N", 0.6667, 0.3333, 0.0669], ["N", 0.8333, 0.6667, 0.0669], ["N", 0.8333, 0.1667, 0.0669], ["Ga", 0.0, 0.5, 0.1074], ["Ga", 0.1667, 0.8333, 0.1074], ["Ga", 0.0, 0.0, 0.1074], ["Ga", 0.1667, 0.3333, 0.1074], ["Ga", 0.3333, 0.6667, 0.1074], ["Ga", 0.3333, 0.1667, 0.1074], ["Ga", 0.5, 0.5, 0.1074], ["Ga", 0.6667, 0.8333, 0.1074], ["Ga", 0.5, 0.0, 0.1074], ["Ga", 0.6667, 0.3333, 0.1074], ["Ga", 0.8333, 0.6667, 0.1074], ["Ga", 0.8333, 0.1667, 0.1074], ["N", 0.1667, 0.6667, 0.1206], ["N", 0.3333, 1.0, 0.1206], ["N", 0.1667, 0.1667, 0.1206], ["N", 0.3333, 0.5, 0.1206], ["N", 0.5, 0.8333, 0.1206], ["N", 0.5, 0.3333, 0.1206], ["N", 0.6667, 0.6667, 0.1206], ["N", 0.8333, 1.0, 0.1206], ["N", 0.6667, 0.1667, 0.1206], ["N", 0.8333, 0.5, 0.1206], ["N", 0.0, 0.8333, 0.1206], ["N", 1.0, 0.3333, 0.1206], ["Ga", 0.1667, 0.6667, 0.161], ["Ga", 0.3333, 1.0, 0.161], ["Ga", 0.1667, 0.1667, 0.161], ["Ga", 0.3333, 0.5, 0.161], ["Ga", 0.5, 0.8333, 0.161], ["Ga", 0.5, 0.3333, 0.161], ["Ga", 0.6667, 0.6667, 0.161], ["Ga", 0.8333, 1.0, 0.161], ["Ga", 0.6667, 0.1667, 0.161], ["Ga", 0.8333, 0.5, 0.161], ["Ga", 0.0, 0.8333, 0.161], ["Ga", 1.0, 0.3333, 0.161], ["N", 0.0, 0.5, 0.1743], ["N", 0.1667, 0.8333, 0.1743], ["N", 0.0, 0.0, 0.1743], ["N", 0.1667, 0.3333, 0.1743], ["N", 0.3333, 0.6667, 0.1743], ["N", 0.3333, 0.1667, 0.1743], ["N", 0.5, 0.5, 0.1743], ["N", 0.6667, 0.8333, 0.1743], ["N", 0.5, 0.0, 0.1743], ["N", 0.6667, 0.3333, 0.1743], ["N", 0.8333, 0.6667, 0.1743], ["N", 0.8333, 0.1667, 0.1743], ["Ga", 0.0, 0.5, 0.2147], ["Ga", 0.1667, 0.8333, 0.2147], ["Ga", 0.0, 0.0, 0.2147], ["Ga", 0.1667, 0.3333, 0.2147], ["Ga", 0.3333, 0.6667, 0.2147], ["Ga", 0.3333, 0.1667, 0.2147], ["Ga", 0.5, 0.5, 0.2147], ["Ga", 0.6667, 0.8333, 0.2147], ["Ga", 0.5, 0.0, 0.2147], ["Ga", 0.6667, 0.3333, 0.2147], ["Ga", 0.8333, 0.6667, 0.2147], ["Ga", 0.8333, 0.1667, 0.2147], ["N", 0.1667, 0.6667, 0.2279], ["N", 0.3333, 1.0, 0.2279], ["N", 0.1667, 0.1667, 0.2279], ["N", 0.3333, 0.5, 0.2279], ["N", 0.5, 0.8333, 0.2279], ["N", 0.5, 0.3333, 0.2279], ["N", 0.6667, 0.6667, 0.2279], ["N", 0.8333, 1.0, 0.2279], ["N", 0.6667, 0.1667, 0.2279], ["N", 0.8333, 0.5, 0.2279], ["N", 0.0, 0.8333, 0.2279], ["N", 1.0, 0.3333, 0.2279], ["H", 0.3333, 1.0, 0.249], ["H", 0.1667, 0.1667, 0.249], ["H", 0.3333, 0.5, 0.249], ["H", 0.5, 0.8333, 0.249], ["H", 0.6667, 0.6667, 0.249], ["H", 0.6667, 0.1667, 0.249], ["H", 0.8333, 0.5, 0.249], ["H", 0.0, 0.8333, 0.249], ["H", 1.0, 0.3333, 0.249], ["O", 0.408, 0.4358, 0.9104], ["O", 0.3537, 0.5835, 0.786], ["O", 0.1471, 0.0157, 0.735], ["Dy", 0.2436, 0.3907, 0.8818], ["Dy", 0.3144, 0.5381, 0.7035], ["O", 0.3985, 0.834, 0.8901], ["O", 0.1864, 0.8495, 0.9615], ["Dy", 0.5913, 0.9788, 0.6421], ["N", 0.7616, 0.1347, 0.6172], ["O", 0.1981, 0.8844, 0.8626], ["N", 0.428, 0.1177, 0.918], ["O", 0.5518, 0.9473, 0.7343], ["Dy", 0.6025, 0.0401, 0.8172], ["O", 0.5464, 0.4608, 0.7991], ["O", 0.0085, 0.5134, 0.9609], ["O", 0.1718, 0.4631, 0.6672], ["O", 0.6716, 0.3911, 0.6165], ["N", 0.9824, 0.5063, 0.6234], ["O", 0.675, 0.8382, 0.6223], ["Dy", 0.4921, 0.6126, 0.8196], ["O", 0.3314, 0.2134, 0.9639], ["Dy", 0.1276, 0.4718, 0.8098], ["Dy", 0.8774, 0.2221, 0.8657], ["O", 0.0194, 0.6273, 0.9028], ["N", 0.2443, 0.6784, 0.7268], ["Dy", 0.3501, 0.2376, 0.8213], ["Dy", 0.7083, 0.4461, 0.7704], ["O", 0.4234, 0.0854, 0.8295], ["O", 0.9432, 0.1187, 0.752], ["Dy", 0.8565, 0.4261, 0.9265], ["Dy", 0.6392, 0.8591, 0.707], ["O", 0.0113, 0.9549, 0.6208], ["Dy", 0.9373, 0.8378, 0.7364], ["O", 0.8646, 0.8365, 0.8562], ["Dy", 0.4165, 0.0342, 0.8762], ["Dy", 0.1836, 0.6744, 0.9382], ["Dy", 0.3133, 0.1983, 0.713], ["O", 0.4321, 0.084, 0.7138], ["Dy", 0.863, 0.7176, 0.8954], ["O", 0.2844, 0.1647, 0.6696], ["O", 0.3587, 0.6856, 0.9622], ["Dy", 0.1017, 0.1036, 0.7759], ["Dy", 0.6622, 0.1975, 0.7013], ["O", 0.3827, 0.9163, 0.7847], ["Dy", 0.3866, 0.417, 0.7639], ["N", 0.5377, 0.3584, 0.7377], ["Dy", 0.4991, 0.2697, 0.6451], ["Dy", 0.9365, 0.285, 0.6414], ["O", 0.1633, 0.7921, 0.6707], ["Dy", 0.2371, 0.3134, 0.6483], ["O", 0.6718, 0.304, 0.96], ["O", 0.2271, 0.3357, 0.7273], ["O", 0.4038, 0.5973, 0.8593], ["Dy", 0.8397, 0.9247, 0.817], ["O", 0.4551, 0.0563, 0.6555], ["O", 0.9166, 0.8771, 0.7788], ["N", 0.7298, 0.0635, 0.6792], ["Dy", 0.5105, 0.3502, 0.9338], ["Dy", 0.0875, 0.0193, 0.8671], ["Dy", 0.4668, 0.6303, 0.9299], ["O", 0.4485, 0.4493, 0.62], ["O", 0.3254, 0.1587, 0.6159], ["Dy", 0.2015, 0.0252, 0.939], ["N", 0.6662, 1.0, 0.9732], ["O", 0.8627, 0.9272, 0.7044], ["O", 0.2447, 0.561, 0.9093], ["O", 0.3735, 0.6759, 0.6183], ["Dy", 0.2216, 0.8857, 0.8172], ["N", 0.9697, 0.456, 0.7778], ["Dy", 0.8621, 0.9283, 0.6536], ["O", 0.6881, 0.3804, 0.6756], ["Dy", 0.3379, 0.8673, 0.6984], ["O", 0.0081, 0.0424, 0.9614], ["O", 0.519, 0.6429, 0.7293], ["O", 0.5303, 0.5308, 0.9613], ["Dy", 0.855, 0.2283, 0.7733], ["Dy", 0.8192, 0.5464, 0.6451], ["Dy", 0.1923, 0.6483, 0.6419], ["O", 0.4357, 0.4553, 0.6777], ["O", 0.7237, 0.5077, 0.9144], ["Dy", 0.4049, 0.7621, 0.7604], ["O", 0.6511, 0.2149, 0.7798], ["Dy", 0.2065, 0.971, 0.6424], ["O", 0.1287, 0.0294, 0.8187], ["Dy", 0.5753, 0.8309, 0.8714], ["O", 0.4562, 0.7651, 0.6761], ["N", 0.8482, 0.1411, 0.817], ["Dy", 0.53, 0.6369, 0.6453], ["Dy", 0.0048, 0.5339, 0.7353], ["O", 0.3303, 0.1874, 0.7751], ["O", 0.6811, 0.8137, 0.9096], ["O", 0.1072, 0.3051, 0.6148], ["Dy", 0.6436, 0.5303, 0.7058], ["O", 0.0221, 0.162, 0.6652], ["N", 0.7411, 0.6862, 0.6638], ["Dy", 0.8884, 0.0245, 0.9232], ["O", 0.287, 0.2292, 0.8631], ["O", 0.0136, 0.1614, 0.885], ["Dy", 0.6081, 0.0994, 0.9364], ["O", 0.2159, 0.319, 0.7993], ["Dy", 0.1908, 0.662, 0.8714], ["Dy", 0.4539, 0.1033, 0.7591], ["O", 0.1937, 0.6809, 0.8258], ["N", 0.6095, 0.8375, 0.8217], ["O", 0.8713, 0.3027, 0.7219], ["N", 0.0156, 0.9273, 0.9097], ["O", 0.2159, 0.8268, 0.6146], ["N", 0.8017, 0.2086, 0.9124], ["Dy", 0.9612, 0.1658, 0.7088], ["O", 0.6272, 0.0532, 0.8619], ["O", 0.0764, 0.4254, 0.8562], ["N", 0.8415, 0.6023, 0.7352]]}, "structure_after_r2scan": {"lattice_angstrom": [[9.567, 5.524, 0.0], [-9.567, 5.524, 0.0], [0.0, 0.0, 48.384]], "sites_fractional": [["Ga", 0.9968, 0.4976, 0.5843], ["Ga", 0.1737, 0.827, 0.5794], ["Ga", 0.0034, 0.9965, 0.5836], ["Ga", 0.1549, 0.3279, 0.5789], ["Ga", 0.3367, 0.6639, 0.5809], ["Ga", 0.3319, 0.165, 0.5789], ["Ga", 0.4857, 0.4845, 0.5824], ["Ga", 0.6706, 0.8374, 0.5834], ["Ga", 0.501, 0.0035, 0.5734], ["Ga", 0.667, 0.3397, 0.5807], ["Ga", 0.8315, 0.6654, 0.5735], ["Ga", 0.825, 0.1623, 0.5817], ["N", 0.167, 0.6582, 0.5669], ["N", 0.332, 0.9987, 0.565], ["N", 0.1627, 0.162, 0.567], ["N", 0.3285, 0.4944, 0.5668], ["N", 0.5045, 0.8355, 0.5674], ["N", 0.4985, 0.3316, 0.5662], ["N", 0.6591, 0.6622, 0.5693], ["N", 0.8369, 0.9967, 0.5683], ["N", 0.6643, 0.1733, 0.5656], ["N", 0.8349, 0.5005, 0.5663], ["N", 0.0039, 0.8312, 0.5674], ["N", 0.9893, 0.331, 0.5666], ["Ga", 0.1659, 0.6638, 0.527], ["Ga", 0.3323, 0.0003, 0.5251], ["Ga", 0.1654, 0.1659, 0.5268], ["Ga", 0.3323, 0.4988, 0.5268], ["Ga", 0.5005, 0.8321, 0.5262], ["Ga", 0.5001, 0.3335, 0.5265], ["Ga", 0.6632, 0.6658, 0.5268], ["Ga", 0.8347, 0.0001, 0.5277], ["Ga", 0.6684, 0.1695, 0.5256], ["Ga", 0.8346, 0.4983, 0.526], ["Ga", 0.0024, 0.8355, 0.5263], ["Ga", 0.9982, 0.3337, 0.527], ["N", 0.0, 0.5, 0.513], ["N", 0.1667, 0.8333, 0.513], ["N", 0.0, 0.0, 0.513], ["N", 0.1667, 0.3333, 0.513], ["N", 0.3333, 0.6667, 0.513], ["N", 0.3333, 0.1667, 0.513], ["N", 0.5, 0.5, 0.513], ["N", 0.6667, 0.8333, 0.513], ["N", 0.5, 0.0, 0.513], ["N", 0.6667, 0.3333, 0.513], ["N", 0.8333, 0.6667, 0.513], ["N", 0.8333, 0.1667, 0.513], ["Ga", 0.0, 0.5, 0.4725], ["Ga", 0.1667, 0.8333, 0.4725], ["Ga", 0.0, 0.0, 0.4725], ["Ga", 0.1667, 0.3333, 0.4725], ["Ga", 0.3333, 0.6667, 0.4725], ["Ga", 0.3333, 0.1667, 0.4725], ["Ga", 0.5, 0.5, 0.4725], ["Ga", 0.6667, 0.8333, 0.4725], ["Ga", 0.5, 0.0, 0.4725], ["Ga", 0.6667, 0.3333, 0.4725], ["Ga", 0.8333, 0.6667, 0.4725], ["Ga", 0.8333, 0.1667, 0.4725], ["N", 0.1667, 0.6667, 0.4593], ["N", 0.3333, 1.0, 0.4593], ["N", 0.1667, 0.1667, 0.4593], ["N", 0.3333, 0.5, 0.4593], ["N", 0.5, 0.8333, 0.4593], ["N", 0.5, 0.3333, 0.4593], ["N", 0.6667, 0.6667, 0.4593], ["N", 0.8333, 1.0, 0.4593], ["N", 0.6667, 0.1667, 0.4593], ["N", 0.8333, 0.5, 0.4593], ["N", 0.0, 0.8333, 0.4593], ["N", 1.0, 0.3333, 0.4593], ["Ga", 0.1667, 0.6667, 0.4189], ["Ga", 0.3333, 1.0, 0.4189], ["Ga", 0.1667, 0.1667, 0.4189], ["Ga", 0.3333, 0.5, 0.4189], ["Ga", 0.5, 0.8333, 0.4189], ["Ga", 0.5, 0.3333, 0.4189], ["Ga", 0.6667, 0.6667, 0.4189], ["Ga", 0.8333, 1.0, 0.4189], ["Ga", 0.6667, 0.1667, 0.4189], ["Ga", 0.8333, 0.5, 0.4189], ["Ga", 0.0, 0.8333, 0.4189], ["Ga", 1.0, 0.3333, 0.4189], ["N", 0.0, 0.5, 0.4056], ["N", 0.1667, 0.8333, 0.4056], ["N", 0.0, 0.0, 0.4056], ["N", 0.1667, 0.3333, 0.4056], ["N", 0.3333, 0.6667, 0.4056], ["N", 0.3333, 0.1667, 0.4056], ["N", 0.5, 0.5, 0.4056], ["N", 0.6667, 0.8333, 0.4056], ["N", 0.5, 0.0, 0.4056], ["N", 0.6667, 0.3333, 0.4056], ["N", 0.8333, 0.6667, 0.4056], ["N", 0.8333, 0.1667, 0.4056], ["Ga", 0.0, 0.5, 0.3652], ["Ga", 0.1667, 0.8333, 0.3652], ["Ga", 0.0, 0.0, 0.3652], ["Ga", 0.1667, 0.3333, 0.3652], ["Ga", 0.3333, 0.6667, 0.3652], ["Ga", 0.3333, 0.1667, 0.3652], ["Ga", 0.5, 0.5, 0.3652], ["Ga", 0.6667, 0.8333, 0.3652], ["Ga", 0.5, 0.0, 0.3652], ["Ga", 0.6667, 0.3333, 0.3652], ["Ga", 0.8333, 0.6667, 0.3652], ["Ga", 0.8333, 0.1667, 0.3652], ["N", 0.1667, 0.6667, 0.352], ["N", 0.3333, 1.0, 0.352], ["N", 0.1667, 0.1667, 0.352], ["N", 0.3333, 0.5, 0.352], ["N", 0.5, 0.8333, 0.352], ["N", 0.5, 0.3333, 0.352], ["N", 0.6667, 0.6667, 0.352], ["N", 0.8333, 1.0, 0.352], ["N", 0.6667, 0.1667, 0.352], ["N", 0.8333, 0.5, 0.352], ["N", 0.0, 0.8333, 0.352], ["N", 1.0, 0.3333, 0.352], ["H", 0.3333, 1.0, 0.3309], ["H", 0.1667, 0.1667, 0.3309], ["H", 0.3333, 0.5, 0.3309], ["H", 0.5, 0.8333, 0.3309], ["H", 0.6667, 0.6667, 0.3309], ["H", 0.6667, 0.1667, 0.3309], ["H", 0.8333, 0.5, 0.3309], ["H", 0.0, 0.8333, 0.3309], ["H", 1.0, 0.3333, 0.3309], ["Ga", 0.0003, 0.501, 0.998], ["Ga", 0.1743, 0.8372, 0.9992], ["Ga", 0.0015, 0.0081, 0.9984], ["Ga", 0.1652, 0.3283, 0.0048], ["Ga", 0.3347, 0.6672, 0.9992], ["Ga", 0.3398, 0.1757, 0.9998], ["Ga", 0.5033, 0.5046, 0.9974], ["Ga", 0.6665, 0.8543, 0.9988], ["Ga", 0.5173, 0.9993, 0.0004], ["Ga", 0.667, 0.3308, 0.998], ["Ga", 0.8342, 0.6719, 0.0057], ["Ga", 0.8139, 0.1462, 0.9983], ["N", 0.1662, 0.6658, 0.0127], ["N", 0.3443, 0.0057, 0.0116], ["N", 0.1689, 0.1655, 0.0146], ["N", 0.3327, 0.498, 0.0124], ["N", 0.4943, 0.8268, 0.0154], ["N", 0.508, 0.3422, 0.0128], ["N", 0.6683, 0.6783, 0.0116], ["N", 0.8394, 0.0008, 0.015], ["N", 0.6693, 0.1739, 0.0151], ["N", 0.8332, 0.502, 0.0121], ["N", 0.0052, 0.839, 0.0121], ["N", 0.993, 0.3265, 0.0102], ["Ga", 0.1672, 0.6669, 0.0529], ["Ga", 0.3361, 0.0014, 0.0526], ["Ga", 0.1667, 0.1653, 0.0544], ["Ga", 0.3346, 0.5012, 0.0534], ["Ga", 0.4992, 0.8327, 0.0544], ["Ga", 0.5017, 0.3347, 0.0528], ["Ga", 0.665, 0.6689, 0.0531], ["Ga", 0.8341, 0.0, 0.054], ["Ga", 0.6668, 0.1676, 0.0542], ["Ga", 0.8326, 0.4981, 0.0534], ["Ga", 0.0024, 0.8362, 0.0535], ["Ga", 0.9969, 0.3315, 0.0528], ["N", 0.0, 0.5, 0.0669], ["N", 0.1667, 0.8333, 0.0669], ["N", 0.0, 0.0, 0.0669], ["N", 0.1667, 0.3333, 0.0669], ["N", 0.3333, 0.6667, 0.0669], ["N", 0.3333, 0.1667, 0.0669], ["N", 0.5, 0.5, 0.0669], ["N", 0.6667, 0.8333, 0.0669], ["N", 0.5, 0.0, 0.0669], ["N", 0.6667, 0.3333, 0.0669], ["N", 0.8333, 0.6667, 0.0669], ["N", 0.8333, 0.1667, 0.0669], ["Ga", 0.0, 0.5, 0.1074], ["Ga", 0.1667, 0.8333, 0.1074], ["Ga", 0.0, 0.0, 0.1074], ["Ga", 0.1667, 0.3333, 0.1074], ["Ga", 0.3333, 0.6667, 0.1074], ["Ga", 0.3333, 0.1667, 0.1074], ["Ga", 0.5, 0.5, 0.1074], ["Ga", 0.6667, 0.8333, 0.1074], ["Ga", 0.5, 0.0, 0.1074], ["Ga", 0.6667, 0.3333, 0.1074], ["Ga", 0.8333, 0.6667, 0.1074], ["Ga", 0.8333, 0.1667, 0.1074], ["N", 0.1667, 0.6667, 0.1206], ["N", 0.3333, 1.0, 0.1206], ["N", 0.1667, 0.1667, 0.1206], ["N", 0.3333, 0.5, 0.1206], ["N", 0.5, 0.8333, 0.1206], ["N", 0.5, 0.3333, 0.1206], ["N", 0.6667, 0.6667, 0.1206], ["N", 0.8333, 1.0, 0.1206], ["N", 0.6667, 0.1667, 0.1206], ["N", 0.8333, 0.5, 0.1206], ["N", 0.0, 0.8333, 0.1206], ["N", 1.0, 0.3333, 0.1206], ["Ga", 0.1667, 0.6667, 0.161], ["Ga", 0.3333, 1.0, 0.161], ["Ga", 0.1667, 0.1667, 0.161], ["Ga", 0.3333, 0.5, 0.161], ["Ga", 0.5, 0.8333, 0.161], ["Ga", 0.5, 0.3333, 0.161], ["Ga", 0.6667, 0.6667, 0.161], ["Ga", 0.8333, 1.0, 0.161], ["Ga", 0.6667, 0.1667, 0.161], ["Ga", 0.8333, 0.5, 0.161], ["Ga", 0.0, 0.8333, 0.161], ["Ga", 1.0, 0.3333, 0.161], ["N", 0.0, 0.5, 0.1743], ["N", 0.1667, 0.8333, 0.1743], ["N", 0.0, 0.0, 0.1743], ["N", 0.1667, 0.3333, 0.1743], ["N", 0.3333, 0.6667, 0.1743], ["N", 0.3333, 0.1667, 0.1743], ["N", 0.5, 0.5, 0.1743], ["N", 0.6667, 0.8333, 0.1743], ["N", 0.5, 0.0, 0.1743], ["N", 0.6667, 0.3333, 0.1743], ["N", 0.8333, 0.6667, 0.1743], ["N", 0.8333, 0.1667, 0.1743], ["Ga", 0.0, 0.5, 0.2147], ["Ga", 0.1667, 0.8333, 0.2147], ["Ga", 0.0, 0.0, 0.2147], ["Ga", 0.1667, 0.3333, 0.2147], ["Ga", 0.3333, 0.6667, 0.2147], ["Ga", 0.3333, 0.1667, 0.2147], ["Ga", 0.5, 0.5, 0.2147], ["Ga", 0.6667, 0.8333, 0.2147], ["Ga", 0.5, 0.0, 0.2147], ["Ga", 0.6667, 0.3333, 0.2147], ["Ga", 0.8333, 0.6667, 0.2147], ["Ga", 0.8333, 0.1667, 0.2147], ["N", 0.1667, 0.6667, 0.2279], ["N", 0.3333, 1.0, 0.2279], ["N", 0.1667, 0.1667, 0.2279], ["N", 0.3333, 0.5, 0.2279], ["N", 0.5, 0.8333, 0.2279], ["N", 0.5, 0.3333, 0.2279], ["N", 0.6667, 0.6667, 0.2279], ["N", 0.8333, 1.0, 0.2279], ["N", 0.6667, 0.1667, 0.2279], ["N", 0.8333, 0.5, 0.2279], ["N", 0.0, 0.8333, 0.2279], ["N", 1.0, 0.3333, 0.2279], ["H", 0.3333, 1.0, 0.249], ["H", 0.1667, 0.1667, 0.249], ["H", 0.3333, 0.5, 0.249], ["H", 0.5, 0.8333, 0.249], ["H", 0.6667, 0.6667, 0.249], ["H", 0.6667, 0.1667, 0.249], ["H", 0.8333, 0.5, 0.249], ["H", 0.0, 0.8333, 0.249], ["H", 1.0, 0.3333, 0.249], ["O", 0.3875, 0.4177, 0.9115], ["O", 0.3431, 0.5682, 0.7861], ["O", 0.14, 0.0006, 0.7365], ["Dy", 0.2262, 0.3737, 0.8818], ["Dy", 0.3097, 0.5284, 0.7042], ["O", 0.3921, 0.8168, 0.8923], ["O", 0.1811, 0.8473, 0.9617], ["Dy", 0.5901, 0.9781, 0.6421], ["N", 0.7636, 0.1344, 0.6178], ["O", 0.1936, 0.8702, 0.8632], ["N", 0.4193, 0.1083, 0.9187], ["O", 0.5415, 0.9308, 0.7338], ["Dy", 0.5901, 0.0232, 0.8171], ["O", 0.5365, 0.447, 0.7998], ["O", 0.0023, 0.5132, 0.9606], ["O", 0.1699, 0.4601, 0.6671], ["O", 0.6728, 0.3955, 0.617], ["N", 0.9858, 0.5083, 0.6235], ["O", 0.6725, 0.8355, 0.6221], ["Dy", 0.4751, 0.5942, 0.8204], ["O", 0.3251, 0.2121, 0.9642], ["Dy", 0.1196, 0.4592, 0.8094], ["Dy", 0.8672, 0.2082, 0.8647], ["O", 0.0138, 0.6177, 0.9029], ["N", 0.2359, 0.665, 0.7278], ["Dy", 0.3439, 0.2253, 0.8219], ["Dy", 0.6989, 0.4319, 0.7711], ["O", 0.4155, 0.0719, 0.8309], ["O", 0.9416, 0.1139, 0.7523], ["Dy", 0.8529, 0.4229, 0.9251], ["Dy", 0.6316, 0.8452, 0.7068], ["O", 0.0124, 0.9567, 0.6212], ["Dy", 0.9285, 0.8264, 0.7371], ["O", 0.8538, 0.8287, 0.8573], ["Dy", 0.4104, 0.0165, 0.8772], ["Dy", 0.1759, 0.6726, 0.9369], ["Dy", 0.3025, 0.1827, 0.7138], ["O", 0.4216, 0.0699, 0.7147], ["Dy", 0.8395, 0.7149, 0.8967], ["O", 0.2822, 0.1595, 0.67], ["O", 0.3498, 0.679, 0.9618], ["Dy", 0.0927, 0.0901, 0.7771], ["Dy", 0.6463, 0.182, 0.6991], ["O", 0.3832, 0.9075, 0.7857], ["Dy", 0.3762, 0.4014, 0.7646], ["N", 0.5289, 0.3436, 0.7383], ["Dy", 0.4985, 0.2781, 0.6463], ["Dy", 0.9404, 0.2867, 0.6417], ["O", 0.1671, 0.7929, 0.6704], ["Dy", 0.2332, 0.3097, 0.6496], ["O", 0.6679, 0.2992, 0.9601], ["O", 0.2247, 0.327, 0.7272], ["O", 0.3917, 0.5849, 0.8609], ["Dy", 0.826, 0.9081, 0.8173], ["O", 0.4795, 0.0768, 0.6584], ["O", 0.9055, 0.867, 0.7791], ["N", 0.7255, 0.0491, 0.679], ["Dy", 0.5035, 0.3429, 0.9332], ["Dy", 0.0807, 0.0057, 0.8672], ["Dy", 0.4492, 0.6174, 0.9284], ["O", 0.4439, 0.4451, 0.6198], ["O", 0.3326, 0.1531, 0.6161], ["Dy", 0.1975, 0.0227, 0.9389], ["N", 0.6651, 0.9978, 0.973], ["O", 0.8567, 0.9178, 0.705], ["O", 0.2284, 0.5439, 0.9101], ["O", 0.3727, 0.6721, 0.6181], ["Dy", 0.2189, 0.8749, 0.8178], ["N", 0.9593, 0.4405, 0.778], ["Dy", 0.8562, 0.925, 0.6535], ["O", 0.6872, 0.3785, 0.6764], ["Dy", 0.3325, 0.8534, 0.7], ["O", 0.0043, 0.0453, 0.9618], ["O", 0.5157, 0.6309, 0.7288], ["O", 0.5249, 0.5285, 0.9607], ["Dy", 0.8435, 0.2129, 0.7739], ["Dy", 0.8193, 0.5432, 0.6467], ["Dy", 0.1957, 0.6494, 0.6422], ["O", 0.4334, 0.45, 0.6771], ["O", 0.7116, 0.4948, 0.9138], ["Dy", 0.3971, 0.7498, 0.761], ["O", 0.642, 0.2041, 0.781], ["Dy", 0.2039, 0.9708, 0.6428], ["O", 0.122, 0.0142, 0.8194], ["Dy", 0.5684, 0.8165, 0.8713], ["O", 0.448, 0.7539, 0.6764], ["N", 0.8355, 0.1216, 0.8171], ["Dy", 0.5259, 0.6327, 0.6454], ["Dy", 0.9923, 0.5163, 0.7357], ["O", 0.3216, 0.1745, 0.7759], ["O", 0.6795, 0.7957, 0.9091], ["O", 0.106, 0.3005, 0.6151], ["Dy", 0.6377, 0.5183, 0.7074], ["O", 0.0199, 0.1587, 0.6658], ["N", 0.7393, 0.6827, 0.6629], ["Dy", 0.8843, 0.0208, 0.9229], ["O", 0.274, 0.2176, 0.8633], ["O", 0.0028, 0.1487, 0.8845], ["Dy", 0.606, 0.0985, 0.9365], ["O", 0.2089, 0.3061, 0.8005], ["Dy", 0.1821, 0.6474, 0.8714], ["Dy", 0.4468, 0.0935, 0.7596], ["O", 0.1901, 0.6686, 0.8258], ["N", 0.5965, 0.8187, 0.8223], ["O", 0.8559, 0.2887, 0.7212], ["N", 0.0075, 0.9194, 0.9106], ["O", 0.2307, 0.8347, 0.6149], ["N", 0.7956, 0.2029, 0.9119], ["Dy", 0.946, 0.1529, 0.7089], ["O", 0.6161, 0.0338, 0.8623], ["O", 0.0642, 0.4115, 0.8558], ["N", 0.8323, 0.5888, 0.7358]]}, "definitions": "The barrier for holes is the channel's valence edge less the insulator's, and that for electrons is the insulator's conduction edge less the channel's. By our own rule, the glass's valence edge passes over one filled level for every 20 anions, which in oxides usually puts it 0.2 to 0.7 eV under the highest, and with nitrogen can put it further. Its conduction edge passes over up to as many empty levels that are spread over fewer than ten atoms.", "run_times": ["r²SCAN and HSE06 on the channel's crystal in our DFT code (4 atoms): 11 s on 16 vCPUs (Intel Xeon).", "melt, quench and vibrations of the glass with PET-MAD, 6 runs (97 atoms): 1,680 to 1,815 s each on 4 vCPUs (AMD EPYC).", "r²SCAN relaxation of the glass in our DFT code, 6 runs (97 atoms): 115 to 648 s each on 16 vCPUs (AMD EPYC, Intel Xeon).", "levels of the glass in our DFT code, once with HSE06 and twice with dielectric-dependent PBE0, 6 runs (97 atoms): 254 to 353 s each on 16 vCPUs (AMD EPYC).", "melt and quench of the insulator on the channel with PET-MAD, 10 runs (280 atoms): 1,324 to 10,022 s each on 16 vCPUs (AMD EPYC, Intel Xeon).", "r²SCAN relaxation of the stack in our DFT code, 10 runs (370 atoms): 465 to 1,111 s each on 16 vCPUs (AMD EPYC, Intel Xeon)."]}